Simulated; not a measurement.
{"formula": "C12H17ClN4O", "space_group": "P-1", "property": "relaxed structure and formation energy", "method": {"name": "r²SCAN+rVV10", "program": "dft", "known_error": "On molecular and organic crystals with hydrogen in our tests, none with a Hubbard U, it put 14 formation energies 0.1 eV per atom below their measured enthalpies, and made volumes 5% too small, on average. Its competing phases and elements may have used any of our builds. Put on one zero, their energies agreed within 0.13 meV per atom in nine of ten, but about one magnetic run in fifty ended in another state."}, "notes": ["The hull is built from a list of measured and predicted phases of these elements, in the same method. Most of those were relaxed by a learned potential and then loosely by DFT, which in a few left the potential's cell as it was.", "The formation energy leaves out zero-point energy, which matters with so much hydrogen, and in our tests those of compounds rich in N–H bonds lay 0.06 to 0.19 eV per atom below their measured enthalpies.", "The cohesive energy is relative to free atoms, and not to free molecules.", "An organic compound can lie far above the hull and still keep, since its bonds change only over high barriers.", "The groups are judged by their atoms' distances, and leave out bonds to metals.", "A label such as C1 counts that element's sites, in the structure's order.", "The formation energy is relative to graphite, H₂ molecules, O₂ molecules, N₂ molecules and Cl₂ molecules.", "Our list of phases has no other structure of this formula, so none was compared.", "In a crystal of molecules, the gap in r²SCAN+rVV10 was typically 35 to 45% narrower than by G₀W₀ in our tests."], "structure": {"cell": {"a": 8.337, "b": 8.534, "c": 8.738, "alpha": 83.89, "beta": 84.55, "gamma": 91.01}, "sites": [["C", "2i", 0.0279, 0.2511, 0.0953], ["C", "2i", 0.085, 0.6321, 0.2927], ["C", "2i", 0.0809, 0.8111, 0.2872], ["C", "2i", 0.0962, 0.9838, 0.8057], ["C", "2i", 0.1487, 0.8669, 0.4295], ["C", "2i", 0.2156, 0.212, 0.6363], ["C", "2i", 0.2587, 0.5793, 0.2993], ["C", "2i", 0.2427, 0.7506, 0.855], ["C", "2i", 0.2513, 0.9164, 0.829], ["C", "2i", 0.3215, 0.8135, 0.4375], ["C", "2i", 0.3324, 0.6353, 0.4379], ["C", "2i", 0.3942, 1.0005, 0.8571], ["H", "2i", 0.0112, 0.5769, 0.3953], ["H", "2i", 0.0342, 0.5926, 0.1925], ["H", "2i", 0.0733, 0.8179, 0.5342], ["H", "2i", 0.157, 0.8628, 0.1849], ["H", "2i", 0.1474, 0.4447, 0.9819], ["H", "2i", 0.1436, 0.9952, 0.4226], ["H", "2i", 0.1723, 0.2639, 0.5288], ["H", "2i", 0.2558, 0.269, -0.0067], ["H", "2i", 0.2619, 0.4509, 0.3026], ["H", "2i", 0.269, 0.5772, 0.5455], ["H", "2i", 0.2673, 0.305, 0.6947], ["H", "2i", 0.3102, 0.1307, 0.6076], ["H", "2i", 0.3313, 0.6276, 0.1929], ["H", "2i", 0.3708, 0.8522, 0.5393], ["H", "2i", 0.3952, 0.8699, 0.3358], ["H", "2i", 0.4583, 0.6014, 0.4368], ["H", "2i", 0.5029, 0.9293, 0.8595], ["O", "2i", 0.4017, 0.1388, 0.8858], ["N", "2i", 0.0399, 0.0997, 0.1463], ["N", "2i", 0.0819, 0.1281, 0.7307], ["N", "2i", 0.1106, 0.6648, 0.8888], ["N", "2i", 0.1594, 0.3317, 0.0296], ["Cl", "2i", 0.4193, 0.6434, 0.8457]], "relaxed_in": "r²SCAN+rVV10", "before_relaxation": {"source": "a measured one from the Crystallography Open Database", "space_group": "P-1", "cell": {"a": 8.572, "b": 8.72, "c": 8.768, "alpha": 82.6, "beta": 82.7, "gamma": 88.64}, "sites": [["C", "2i", 0.0225, 0.2495, 0.0963], ["C", "2i", 0.0729, 0.6345, 0.2962], ["C", "2i", 0.073, 0.8107, 0.2845], ["C", "2i", 0.0991, 0.9787, 0.8042], ["C", "2i", 0.1435, 0.8629, 0.4211], ["C", "2i", 0.2179, 0.1982, 0.6285], ["C", "2i", 0.2408, 0.5723, 0.2985], ["C", "2i", 0.2415, 0.7454, 0.8565], ["C", "2i", 0.2498, 0.9072, 0.828], ["C", "2i", 0.3113, 0.7998, 0.4241], ["C", "2i", 0.3162, 0.6241, 0.4318], ["C", "2i", 0.3866, 0.9865, 0.858], ["H", "2i", 0.0065, 0.5911, 0.3921], ["H", "2i", 0.0282, 0.6024, 0.2066], ["H", "2i", 0.0781, 0.8247, 0.5194], ["H", "2i", 0.1426, 0.8502, 0.1877], ["H", "2i", 0.1437, 0.4209, 0.9938], ["H", "2i", 0.1445, 0.9773, 0.411], ["H", "2i", 0.182, 0.2468, 0.5318], ["H", "2i", 0.2349, 0.2723, 0.0066], ["H", "2i", 0.2394, 0.4579, 0.3093], ["H", "2i", 0.2594, 0.5774, 0.5318], ["H", "2i", 0.26, 0.2775, 0.6815], ["H", "2i", 0.3004, 0.1219, 0.6051], ["H", "2i", 0.3046, 0.6096, 0.199], ["H", "2i", 0.3544, 0.8303, 0.5153], ["H", "2i", 0.3784, 0.8458, 0.3298], ["H", "2i", 0.4267, 0.5876, 0.4263], ["H", "2i", 0.4821, 0.929, 0.8585], ["O", "2i", 0.3904, 0.1218, 0.8829], ["N", "2i", 0.0348, 0.0996, 0.1462], ["N", "2i", 0.0857, 0.1212, 0.7287], ["N", "2i", 0.1133, 0.663, 0.8894], ["N", "2i", 0.1526, 0.326, 0.0328], ["Cl", "2i", 0.4148, 0.6358, 0.8509]]}}, "values": {"formation_energy_eV_per_atom": -0.169, "energy_above_hull_meV_per_atom": 189, "cohesive_energy_eV_per_atom": 4.61, "band_gap_eV": 3.16, "gap_is_direct": false, "least_direct_gap_eV": 3.19, "density_g_per_cm3": 1.45, "volume_Å3_per_atom": 8.79, "magnetic_order": "none", "covalent_groups_of_non_metals_per_formula_unit": {"C12H17ClN4O": 1}, "dimensions_of_bonding": 0, "is_polar": false, "nearest_neighbours_Å": {"H–N": 1.02, "C–H": 1.09, "C–O": 1.23, "C–N": 1.3, "C–C": 1.41, "C–Cl": 1.75}, "neighbours": {"C1": "3 N (2 at 1.33 and 1 at 1.37 Å)", "C2, C5, C7, C10 and C11": "2 H at 1.09 to 1.10 Å (107 to 108° apart) and 2 C at 1.52 to 1.53 Å (C–C–C 109 to 112°)", "C3": "1 H at 1.09 Å, 1 N at 1.48 Å and 2 C at 1.52 and 1.53 Å", "C4": "2 N at 1.34 Å and 1 C at 1.45 Å", "C6": "3 H at 1.09 Å and 1 N at 1.45 Å", "C8": "1 N at 1.30 Å, 1 C at 1.41 Å (N–C–C 126°) and 1 Cl at 1.75 Å", "C9": "3 C (1 at 1.41, 1 at 1.43 and 1 at 1.45 Å)", "C12": "1 H at 1.10 Å, 1 O at 1.23 Å and 1 C at 1.43 Å (O–C–C 126°)", "H1, H2, H3, H4, H6, H7, H9, H10, H11, H12, H13, H14, H15, H16 and H17": "1 C at 1.09 to 1.10 Å", "H5": "1 N at 1.02 Å, facing 1 N at 2.01 Å (N–H···N 177°)", "H8": "1 N at 1.02 Å, facing 1 O at 1.91 Å (N–H···O 165°)", "O": "1 C at 1.23 Å", "N1 and N3": "2 C at 1.30 to 1.37 Å (115 to 118° apart)", "N2": "3 C (1 at 1.34, 1 at 1.45 and 1 at 1.48 Å)", "N4": "2 H at 1.02 Å (120° apart) and 1 C at 1.33 Å", "Cl": "1 C at 1.75 Å"}, "lowest_mixture_of_other_formulas": [{"formula": "C", "share_of_atoms": 0.329}, {"formula": "NH3", "space_group": "P2_13", "share_of_atoms": 0.229, "formation_energy_eV_per_atom": -0.365, "structure_is_from": "the Materials Project"}, {"formula": "NH3·H2O", "space_group": "Pbca", "share_of_atoms": 0.2, "formation_energy_eV_per_atom": -0.675}, {"formula": "NH4Cl", "space_group": "P-43m", "share_of_atoms": 0.171, "formation_energy_eV_per_atom": -0.706, "structure_is_from": "the Materials Project"}, {"formula": "CH4", "space_group": "I-43m", "share_of_atoms": 0.071, "formation_energy_eV_per_atom": -0.258, "structure_is_from": "the Materials Project"}], "energy_above_that_mixture_meV_per_atom": 189}, "measured": ["Measured at 120 K: a = 8.572 Å, b = 8.720 Å, c = 8.768 Å, α = 82.60°, β = 82.70° and γ = 88.64° (Cobo et al., Acta Crystallographica B, 2008; COD 2104191). The relaxed volume is 4.6% smaller. In the measured cell, the relaxed fractional coordinates put every atom but H within 0.21 Å of its measured place, and every H within 0.35 Å. A measured place of H is often rough, above all where it was found with X-rays, which hardly see H and put it too near the atom that it is bonded to."], "notes_on_the_results": {"notes": ["DFT reaches this structure both by itself and after a learned potential has taken the relaxation's first steps. No distortion of lower symmetry was looked for, except any that an order of spins or orbitals brings, so the crystal may be unstable against one.", "The strongest bonds, judged by their lengths, form separate C₁₂H₁₇ON₄Cl groups, and the shortest contact between those is H–O at 1.91 Å. Between atoms other than H it is O–N at 2.91 Å.", "No moments survive from a start with parallel spins.", "The band gap is indirect, from the zone-boundary point k = (0.5, 0, 0) to the zone-boundary point k = (0, 0.5, 0). The least direct gap lies at the zone-boundary point k = (0.5, 0, 0). Here k is in the reciprocal axes of the conventional cell."]}, "run_times": {"relaxation_and_ground_state": ["The learned potential PET-MAD, first guess at the structure, which DFT may not use (70 atoms): 60 s on 4 vCPUs (AMD EPYC).", "r²SCAN+rVV10 single point, 2 runs (70 atoms, 16 k-points, spin-polarised): 14 to 18 s each on 16 vCPUs (AMD EPYC).", "r²SCAN+rVV10 relaxation, 5 runs (70 atoms): from 12 s (16 k-points, 2 steps) to 66 s (16 k-points, 19 steps) on 16 vCPUs (AMD EPYC), summing to 3.1 min.", "r²SCAN+rVV10 single point with band energies, 2 runs (70 atoms, 16 k-points): 25 s (bands at 54 k-points) and 28 s (bands at 95 k-points) on 16 vCPUs (AMD EPYC).", "Together these used 77 vCPU-minutes."]}}